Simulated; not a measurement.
{"formula": "C4H16Cl2CuN4O8", "space_group": "P-1", "property": "orbital make-up of the electronic states", "method": {"name": "r²SCAN+U+rVV10 (U = 3 eV on Cu), with Löwdin's projections of the states", "program": "our DFT code", "known_error": "In our tests on eleven compounds of Cr to Ni, VASP's U, which acts on other orbitals than our DFT code's, gave the d states 1 to 9 points more of the valence edge, in one made the lowest empty state another band's, and moved the d states' centre up by up to 0.4 eV and the anion's p down by up to 0.6 in the five where those were compared, while another choice of orbitals often changes a share by 10 to 60% of itself."}, "notes": ["Our DFT code projects the states on free atoms' orbitals, made orthogonal by Löwdin's method, and our own script averages over energy, so counts and shares are approximate.", "A shell's centre is the mean energy of the middle 80% of its filled states, over all its element's atoms, and its marks are the means around their 10% and 90% points. Its count includes its share of the bonds, so a formally empty shell has one too.", "What a shell has below the lowest energy that is counted, as in the 2s bands of N, O and F, is left out, so its count can be short.", "Energies are from the valence-band top, and states are counted down to −12 eV. A shell may have gaps between its marks, so its centre is a mean and needn't be a level. Weight in a distant band can pull a mark far out, and the centre too.", "The U lowers the filled states of the shell that it acts on and raises the empty ones, so these figures depend on its size.", "The shares of the highest filled and the lowest empty state are means over any states that are degenerate with them. Those within 0.3 eV can differ, since a flatter band nearby can outweigh that state.", "The rest of the states lies in shells that aren't named, such as most elements' outer s, or in no orbital, as between the atoms. Most metals' empty p shells aren't projected on, so their neighbours' counts and shares take in part of that weight.", "The remaining notes are on the crystal's structure and ground state.", "In our tests on ten oxides and oxychlorides of divalent Cu, the gap in r²SCAN with a U missed measured ones by 0.4 eV on average, and was from 1.0 too narrow to 0.4 too wide.", "r²SCAN+U+rVV10 can choose the wrong magnetic order, or give one to a crystal that really has none."], "caution": "The crystal's structure or ground state is in some doubt; see the notes after the results.", "values": {"filled_shells": {"N 2p": {"electrons_per_atom": 4.1, "centre_eV": -5.67, "lower_mark_eV": -8.8, "upper_mark_eV": -2.0}, "H 1s": {"electrons_per_atom": 0.6, "centre_eV": -6.09, "lower_mark_eV": -10.0, "upper_mark_eV": -2.9}, "Cu 3d": {"electrons_per_atom": 9.3, "centre_eV": -3.36, "lower_mark_eV": -5.4, "upper_mark_eV": -2.0}, "C 2p": {"electrons_per_atom": 2.9, "centre_eV": -5.37, "lower_mark_eV": -8.6, "upper_mark_eV": -3.0}, "O 2p": {"electrons_per_atom": 4.7, "centre_eV": -4.16, "lower_mark_eV": -8.8, "upper_mark_eV": -1.7}, "Cl 3p": {"electrons_per_atom": 1.4, "centre_eV": -8.69, "lower_mark_eV": -9.0, "upper_mark_eV": -6.8}}, "shares_within_0.3_eV_of_the_valence_band_top_percent": {"N 2p": 62, "Cu 3d": 22, "H 1s": 5, "C 2p": 3, "the rest": 9}, "shares_within_0.3_eV_of_the_conduction_band_bottom_percent": {"Cu 3d": 58, "N 2p": 31, "H 1s": 2, "C 2p": 1, "the rest": 8}, "shares_of_the_highest_filled_state_percent": {"N 2p": 63, "Cu 3d": 21, "H 1s": 4, "C 2p": 3, "the rest": 8}, "shares_of_the_lowest_empty_state_percent": {"Cu 3d": 58, "N 2p": 30, "H 1s": 2, "C 2p": 1, "the rest": 8}, "other_spins_edge_below_the_valence_band_top_eV": 1.07, "other_spins_edge_above_the_conduction_band_bottom_eV": 2.47, "top_and_bottom_have_opposite_spins": true}, "structure": {"cell": {"a": 5.558, "b": 7.618, "c": 7.814, "alpha": 74.23, "beta": 79.66, "gamma": 75.75}, "sites": [["N", "2i", 0.1003, 0.2482, 0.903], ["N", "2i", 0.1116, 0.9541, 0.245], ["H", "2i", -0.0367, 0.3486, 0.9465], ["H", "2i", -0.0095, 0.0452, 0.3107], ["H", "2i", 0.089, 0.7409, 0.4869], ["H", "2i", 0.1377, 0.4306, 0.6433], ["H", "2i", 0.2609, 0.252, 0.9459], ["H", "2i", 0.2709, 0.6688, 0.298], ["H", "2i", 0.2852, 0.9798, 0.235], ["H", "2i", 0.2955, 0.1954, 0.6604], ["Cu", "1a", 0, 0, 0], ["C", "2i", 0.0999, 0.7598, 0.3426], ["C", "2i", 0.1249, 0.2861, 0.7058], ["O", "2i", 0.2533, 0.3481, 0.2535], ["O", "2i", 0.3463, 0.5754, 0.8429], ["O", "2i", 0.3929, 0.8422, 0.6099], ["O", "2i", 0.4349, 0.8394, 0.9066], ["Cl", "2i", 0.4809, 0.7247, 0.7752]], "relaxed_in": "r²SCAN+U+rVV10 (U = 3 eV on Cu)", "starting_structure": "a measured one from the Crystallography Open Database"}, "ground_state": {"method": "r²SCAN+U+rVV10", "program": "our DFT code", "energy_above_hull_meV_per_atom": 599, "magnetic_order": "ferromagnetic", "kind_of_order_is_decided_in_this_method": false}, "notes_on_the_results": {"notes": ["The remaining notes are on the crystal's structure and ground state.", "Its volume ends 8% smaller than in the measured structure from which it began. The calculation leaves out thermal and zero-point expansion.", "The lowest calculated mixture of competing phases rests on the fitted energy of Cu, with which that metal's compounds are usually off by 0.1 eV for each of its atoms, and seldom by over 0.3. Alloys and other metal-rich compounds of Cu are left out in r²SCAN+U+rVV10, and one of them might lower the mixture.", "The magnetic order is undecided, since the lowest states are too close to rank with confidence.", "The gap depends on the order: in r²SCAN+U+rVV10 and on the same k-points, another state, with opposed spins and no net moment, has a gap that is 0.06 eV wider.", "The electrons with a U may settle in several states, and this is the lowest that a search found in this cell."]}, "run_times": {"this_property": ["Our DFT code, r²SCAN+U+rVV10 single point with density of states (35 atoms, 80 k-points, 704-point k-mesh for the density of states, spin-polarised): 96 s on 16 vCPUs (AMD EPYC)."]}}